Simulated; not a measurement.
{"formula": "TiTa2Nb", "space_group": "P4/mmm", "property": "orbital make-up of the electronic states", "method": {"name": "r²SCAN, with Löwdin's projections of the states", "program": "our DFT code", "known_error": "In our tests on 61 crystals, our DFT code and VASP agreed within 0.05 eV on a centre and 1 point on a share nine times in ten, but another choice of orbitals often changes a share by 10 to 60% of itself, and typically moves a centre by 0.1 eV, or by 0.3 for an early metal's d and 0.7 for a metal's p."}, "notes": ["Our DFT code projects the states on free atoms' orbitals, made orthogonal by Löwdin's method, and our own script averages over energy, so counts and shares are approximate.", "A shell's centre is the mean energy of the middle 80% of its filled states, over all its element's atoms, and its marks are the means around their 10% and 90% points. Its count includes its share of the bonds, so a formally empty shell has one too.", "Energies are from the Fermi level, and states are counted down to −17 eV. A shell may have gaps between its marks, so its centre is a mean and needn't be a level. Weight in a distant band can pull a mark far out, and the centre too.", "Densities of states are of both spins, and are converged to about 5%, except beside narrow peaks and in dips. Those at the Fermi level are averaged over about 0.1 eV, so beside a steep edge they take in its tail.", "The rest of the states lies in shells that aren't named, such as most elements' outer s, or in no orbital, as between the atoms. Most metals' empty p shells aren't projected on, so their neighbours' counts and shares take in part of that weight.", "These states are calculated without spin–orbit coupling, which would split Ta 5d.", "The remaining notes are on the crystal's structure and ground state.", "r²SCAN can give a metal moments that are too large, or that the real one lacks, and can choose the wrong order."], "caution": "The crystal's structure or ground state is in some doubt; see the notes after the results.", "values": {"filled_shells": {"Ti 3d": {"electrons_per_atom": 2.8, "centre_eV": -1.27, "lower_mark_eV": -3.1, "upper_mark_eV": -0.2}, "Ta 5d": {"electrons_per_atom": 4.0, "centre_eV": -1.61, "lower_mark_eV": -3.4, "upper_mark_eV": -0.3}, "Nb 4d": {"electrons_per_atom": 4.4, "centre_eV": -1.69, "lower_mark_eV": -3.5, "upper_mark_eV": -0.3}}, "states_at_the_fermi_level_per_eV_per_atom": 1.35, "mean_states_per_eV_per_atom_in_ranges_from_the_fermi_level": {"−1.5 to 0 eV": 1.57, "−0.3 to 0 eV": 1.59, "0 to 0.3 eV": 1.26, "0 to 1.5 eV": 0.77}, "shares_at_the_fermi_level_percent": {"Ta 5d": 38, "Ti 3d": 28, "Nb 4d": 17, "the rest": 16}, "states_at_the_fermi_level_per_eV_per_atom_of_its_element": {"Ti 3d": 1.53, "Ta 5d": 1.02, "Nb 4d": 0.94}}, "structure": {"cell": {"a": 4.649, "c": 3.29}, "sites": [["Ti", "1a", 0, 0, 0], ["Ta", "2e", 0, 0.5, 0.5], ["Nb", "1c", 0.5, 0.5, 0]], "relaxed_in": "r²SCAN", "starting_structure": "a calculated one from the Alexandria database"}, "ground_state": {"method": "r²SCAN", "program": "our DFT code", "energy_above_hull_meV_per_atom": 58, "magnetic_order": "antiferromagnetic"}, "notes_on_the_results": {"notes": ["Within 1.5 eV of the Fermi level the density of states, per eV and atom and averaged over about 0.1 eV, is highest (1.81) at −1.30 eV. It stays above half of that from −1.58 to +0.78 eV, which reaches beyond those 1.5 eV. Within 1.5 eV of the Fermi level it is lowest (0.28) at +1.20 eV.", "The remaining notes are on the crystal's structure and ground state.", "In its magnetic order, a distortion strains the crystal by up to 0.4%, which is averaged out in the structure that is given."]}, "run_times": {"this_property": ["Our DFT code, r²SCAN single point with density of states (8 atoms, 392 k-points, 2,016-point k-mesh for the density of states, spin-polarised): 54 s on 16 vCPUs (AMD EPYC)."]}}